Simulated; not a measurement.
{"formula": "HfTi3O8", "space_group": "P-1", "property": "point defect", "of": {"defect": "interstitial H"}, "method": {"name": "HSE06 supercell at one k-point, with the atoms held where r²SCAN left them after a search in PBEsol, and corrected for its size", "program": "VASP 6.6.1, with our DFT code for the band gap and the permittivities, and pydefect 0.10.1 for the correction", "known_error": "This sort of defect wasn't checked systematically, but donors' levels deeper than 0.1 eV were 0.3 eV from measured ones on average, and anion vacancies' 0.5 eV."}, "notes": ["Charges from +1 to −1 were calculated, in a supercell of 96 atoms whose images lie 10.3 Å apart. There, at one mean-value k-point, away from Γ, VASP relaxed eleven defect structures with PBEsol, and then, with r²SCAN, the best at each charge that the defect held. A relaxation stops, often at its first step in the second functional, once it is predicted to gain under 4 meV more in the first or 8 meV in the second, and that gain is counted. One that runs out of steps may have up to 50 meV left. The size correction (after Kumagai and Oba) uses a static permittivity of 20 to 37 by axis.", "VASP then ran HSE06 on three of the defect's structures and on the perfect cell, with the atoms held. Those are the states that were stable in r²SCAN or might become so, and the hybrid hasn't tested any other charge. The valence-band top is the perfect cell's highest level, moved by r²SCAN's step from its k-point to the true top, and the gap of 4.1 eV is HSE06's by our DFT code. These values leave out spin–orbit coupling, which hardly changes the ground state's gap.", "Only its likeliest places were calculated, so a lower one may have been missed. Only the nearest neighbours are listed, so longer bonds may be left out.", "In such a compound of Ti, HSE06's gap may be too wide as well as too narrow, and the levels' depths err with it.", "The remaining notes are on the crystal's structure and ground state.", "The gap in r²SCAN is typically 20 to 30% too narrow, by our tests."], "structure": {"cell": {"a": 4.891, "b": 5.16, "c": 9.853, "alpha": 91.16, "beta": 90.99, "gamma": 99.23}, "sites": [["Hf", "2i", 0.2148, 0.2923, 0.228], ["Ti", "2i", 0.2172, 0.2761, 0.7245], ["Ti", "2i", 0.2349, 0.7904, 0.5234], ["Ti", "2i", 0.2372, 0.7901, 0.0265], ["O", "2i", 0.0377, 0.0412, 0.3764], ["O", "2i", 0.0461, 0.0427, 0.8702], ["O", "2i", 0.0598, 0.5562, 0.3781], ["O", "2i", 0.0687, 0.5327, 0.881], ["O", "2i", 0.4231, 0.6312, 0.6524], ["O", "2i", 0.4411, 0.1368, 0.5934], ["O", "2i", 0.4409, 0.6567, 0.1605], ["O", "2i", 0.4441, 0.1448, 0.0863]], "relaxed_in": "r²SCAN", "starting_structure": "an ordered model of a disordered alloy, made by putting other elements into a structure from the Materials Project or the Crystallography Open Database and relaxing it with the learned potential PET-OMat"}, "values": {"host_band_gap_eV": 4.06, "stable_charges": [1, 0], "transition_levels": [{"charges": "+1/0", "above_valence_band_eV": 3.35, "below_conduction_band_eV": 0.71}]}, "ground_state": {"method": "r²SCAN", "program": "our DFT code", "energy_above_hull_meV_per_atom": 50, "magnetic_order": "none"}, "notes_on_the_results": {"notes": ["As the Fermi level rises through the gap, the defect's charge goes from +1 to 0. (+1/0) lies 3.35 eV above the valence-band top and 0.71 eV below the conduction-band bottom. No negative state was found to be stable in the gap (though the crossing (0/−1) lies only 0.37 eV inside the conduction band).", "Counting from the valence-band top, the study from r²SCAN's energies, in the same gap, has (+1/0) at 3.55 eV; (0/−1) unsettled at 3.88 eV. That study's energy at a charge of 0 isn't plain r²SCAN's, whose self-interaction tends to spread a carrier. The trapped electron's energy is taken from its orbital, as calculated in the same structure without that carrier.", "At a charge of +1, it has 1 O at 0.98 Å. At a charge of 0, with one unpaired electron and 83% of the atoms' spin on one Ti, it has 1 O at 0.97 Å.", "With self-interaction taken out, the study in r²SCAN traps an electron 0.51 eV from the conduction-band bottom, at a charge of 0. Methods can differ by half an eV or more on such a carrier, even on one structure."]}, "run_times": {"this_property": ["Our DFT code, r²SCAN single point (24 atoms, 40 k-points): 13 s on 4 vCPUs (AMD EPYC).", "Our DFT code, HSE06 single point with band energies (24 atoms, 50 k-points, bands at 5 k-points): 3.5 min on 16 vCPUs (AMD EPYC).", "Our DFT code, r²SCAN single point with band energies (24 atoms, 96 k-points, bands at 4 k-points): 9 s on 16 vCPUs (AMD EPYC).", "Our DFT code, r²SCAN DFPT Γ-point phonons, permittivity and Born charges with their ground state (24 atoms, 64 k-points, 64-point k-mesh for the density and further k-points of its own for the field's response): 1.7 min on 16 vCPUs (AMD EPYC).", "pydefect, finite-size charge corrections, 22 runs: 2 to 3 s each on 4 vCPUs (Intel Xeon), summing to 46 s.", "Its runs, timed or not, include those on the perfect crystal, and the semilocal search for the defect's structures."]}}